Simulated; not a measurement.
{"formula": "Rb2PbPuBr8", "space_group": "P2/m", "property": "effective masses", "method": {"name": "r²SCAN+rVV10 without spin–orbit coupling or phonons, as the bare bands' conductivity masses, averaged over each edge's carriers at 300 K", "program": "The DFT code and BoltzTraP2 26.3.1"}, "notes": ["A carrier's mass is the harmonic mean over directions.", "The distance to the next band is the least at one k-point, among the states within 0.1 eV of the edge.", "A density-of-states mass is that of one band with both spins which would hold as many carriers.", "The moments are held in their order, which a real crystal may have lost at 300 K. Another order, even of nearly the same energy, can halve or double a heavy mass.", "Values are capped at 50 mₑ. A heavier mass is only rough, and the interpolation's noise can make it far too light.", "In reality an actinide's 5f bands are much changed by spin–orbit coupling and by correlation, which are left out, so the figures for any edge that is made of them are only a rough guide.", "Coordinates of k are in the reciprocal axes of the conventional cell.", "The remaining notes are on the crystal's structure and ground state.", "A partly filled 5f shell has several states in r²SCAN, and a calculation can end in one that is up to 0.1 eV per atom above the lowest, with another gap and another ranking of the magnetic orders.", "r²SCAN puts the filled 5f levels of plutonium too high and the empty ones too low, so the real gap may be much wider than r²SCAN's, as it was by 1.5 to 2 eV in our tests of three dioxides.", "r²SCAN+rVV10 can choose the wrong magnetic order, or give one to a crystal that really has none."], "caution": "Some of these results are doubtful; see the notes after them.", "structure": {"cell": {"a": 6.456, "b": 8.907, "c": 8.164, "beta": 88.33}, "sites": [["Rb", "2i", 0, 0.2493, 0], ["Pb", "1g", 0.5, 0, 0.5], ["Pu", "1h", 0.5, 0.5, 0.5], ["Br", "2m", 0.2755, 0, 0.1962], ["Br", "2n", 0.2939, 0.5, 0.2113], ["Br", "4o", 0.2404, 0.2744, 0.62]], "relaxed_in": "r²SCAN+rVV10", "starting_structure": "a calculated one from the Alexandria database"}, "values": {"electron_mass_mₑ": 26, "electron_masses_by_direction_mₑ": {"along a": 8.9, "normal to the ab plane": "over 50", "along b": "over 50"}, "electron_density_of_states_mass_mₑ": 9.8, "effective_density_of_conduction_states_at_300_K_per_cm3": 7.6e+20, "conduction_bottom_at": "zone-boundary point k = (0.5, 0.5, 0)", "distance_to_the_next_conduction_band_of_its_spin_eV": 0.13, "distance_to_the_conduction_bottom_of_the_other_spin_eV": 1.22, "hole_mass_mₑ": 3.7, "hole_masses_by_direction_mₑ": {"along [101]": 1.8, "along b": 4.0, "at 13° from [10−1]": "over 50"}, "hole_density_of_states_mass_mₑ": 4.5, "effective_density_of_valence_states_at_300_K_per_cm3": 2.4e+20, "valence_top_at": "zone-boundary point k = (0.5, 0.5, 0)", "distance_to_the_next_valence_band_of_its_spin_eV": 0.19, "distance_to_the_valence_top_of_the_other_spin_eV": 0.01}, "ground_state": {"method": "r²SCAN+rVV10", "program": "dft", "energy_above_hull_meV_per_atom": 98, "magnetic_order": "ferromagnetic", "kind_of_order_is_decided_in_this_method": false}, "notes_on_the_results": {"notes": ["Electrons, whose edge lies at the zone-boundary point k = (0.5, 0.5, 0): 8.86 mₑ along a, 350 normal to the ab plane and 2000 along b, with a harmonic mean of 25.8. Their density-of-states mass, that of one band with both spins which would hold as many carriers as all their valleys do, is 9.75 mₑ. At the edge's own wavevector, the next band of its spin lies 0.28 eV higher. Among the states within 0.1 eV of the edge, that vertical distance falls to about 0.13 eV. The other spin's edge lies about 1.22 eV higher.", "Holes, whose edge lies at the zone-boundary point k = (0.5, 0.5, 0): 1.83 mₑ along [101], 3.95 along b and 52 at 13° from [10−1], with a harmonic mean of 3.66. Their density-of-states mass, that of one band with both spins which would hold as many carriers as all their valleys do, is 4.52 mₑ. At the edge's own wavevector, the next band of its spin lies 0.34 eV lower. Among the states within 0.1 eV of the edge, that vertical distance falls to about 0.19 eV. The other spin's edge lies about 0.01 eV lower.", "The gap of these bands, 0.46 eV, is well under HSE06's, 1.09, so their edges may be other states than the real ones, or have other shapes.", "The remaining notes are on the crystal's structure and ground state.", "The ground state's moments on plutonium are the spins alone, without the orbital moments that spin–orbit coupling brings. The real moments on plutonium, and their order, may be quite different, or they may vanish.", "The magnetic order is undecided, since the lowest states are too close to rank with confidence."], "on_the_method": {"known_error": "We have no test on magnets or on bands as narrow as its electrons' and holes', whose masses depend strongly on the functional, and whose real carriers often hop as small polarons."}}, "run_times": {"this_property": ["r²SCAN+rVV10 single point with band energies, 5 runs (12 atoms, 96 k-points, spin-polarised): from 2.4 min (bands at 145 k-points) to 5.5 min (bands at 320 k-points) on 16 vCPUs, summing to 17 min.", "BoltzTraP2, band interpolation and Boltzmann transport (12 atoms, 10 bands, 430 irreducible k-points): 7 s on 4 vCPUs (AMD EPYC).", "Together these used 4.5 vCPU-hours."]}}